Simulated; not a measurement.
{"formula": "Sc7In3", "space_group": "Immm", "property": "magnetic moments under pressure", "method": {"name": "r²SCAN, from cells of slightly less and more volume with the shape and atoms relaxed, at 0 K", "program": "dft", "known_error": "In our tests of r²SCAN on three strongly magnetic metals, the net moment's fall with pressure was within 12% of the measured one in two of them, but three times too small in YFe₂, and in 29 crystals whose d ln m/d ln V was 1 or more, another meta-GGA found no magnetic order in half, and typically differed by a factor of two in the rest."}, "notes": ["The remaining notes are on the crystal's structure and ground state.", "r²SCAN can give a metal moments that are too large, or that the real one lacks, and can choose the wrong order."], "caution": "The crystal's structure or ground state is in some doubt; see the notes after the results.", "values": {"log_moment_slope_with_log_volume": 0.15, "hydrostatic_bulk_modulus_GPa": 68.4}, "structure": {"cell": {"a": 4.844, "b": 6.325, "c": 15.13}, "sites": [["Sc", "2a", 0, 0, 0], ["Sc", "4j", 0.5, 0, 0.2996], ["Sc", "8l", 0, 0.2458, 0.3944], ["In", "2d", 0.5, 0, 0.5], ["In", "4i", 0, 0, 0.1968]], "relaxed_in": "r²SCAN", "starting_structure": "a calculated one from the Alexandria database"}, "ground_state": {"method": "r²SCAN", "program": "dft", "energy_above_hull_meV_per_atom": 15, "magnetic_order": "ferromagnetic", "kind_of_order_is_decided_in_this_method": false}, "notes_on_the_results": {"notes": ["With 2% less and more volume (steps of 0.02 in ln V), and the shape and atoms relaxed, in the same magnetic order, the pressure changes by +1.42 and −1.31 GPa, which is a bulk modulus of 68.4 GPa. Each 1% of volume changes a by 0.30%, b by 0.38% and c by 0.32%.", "The integral of the spin density's size, which is 0.44 μB per atom, changes by −0.29% when squeezed and by +0.29% when stretched, so d ln m/d ln V is 0.15. The net moment doesn't change.", "The remaining notes are on the crystal's structure and ground state.", "The magnetic order is undecided, since the lowest states are too close to rank with confidence."]}, "run_times": {"this_property": ["r²SCAN relaxation in a fixed cell, 6 runs (10 atoms, 384 k-points, spin-polarised): from 23 s (1 step) to 44 s (3 steps) on 16 vCPUs (AMD EPYC), summing to 3.5 min."]}}